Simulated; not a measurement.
{"formula": "ZrP2O7", "space_group": "Pnnm", "property": "point defect", "of": {"defect": "Mn on Zr's site"}, "method": {"name": "r²SCAN supercell at one k-point, searched from several starting structures in PBEsol, relaxed in VASP, given its energies by single points in our DFT code, corrected for its size, and set against HSE06's band edges", "program": "VASP 6.6.1 for the supercells' structures, with our DFT code for their energies, our DFT code for the band edges and the permittivity, and pydefect 0.10.1 for the correction", "known_error": "Twenty-nine levels of Ti to Cu, nearly all in tetrahedral semiconductors, were 0.2 eV from measured ones on average, but both in gaps of over 3.5 eV were 0.8 too high; formation energies were 0.5 eV off for Schottky and Frenkel pairs, nearly all in halides, and a like calculation of neutral oxygen vacancies was 0.8 eV off. All those tests but the oxygen vacancies' had VASP's energies for the supercells, and not our DFT code's. The cells weren't relaxed again in our DFT code, which would usually change the energies only slightly. A capture's relaxation and emission peak are more sensitive to that."}, "notes": ["Charges from +3 to −3 were calculated, in a supercell of 80 atoms whose images lie 10.9 Å apart. There, at one mean-value k-point, away from Γ, VASP relaxed 43 defect structures with PBEsol, and then, with r²SCAN, the best at each charge that the defect held. A relaxation stops, often at its first step in the second functional, once it is predicted to gain under 4 meV more in the first or 8 meV in the second, and that gain is counted. One that runs out of steps may have up to 50 meV left. The size correction (after Kumagai and Oba) uses a static permittivity of 7.8 to 8.3 by axis.", "The remaining notes are on the crystal's structure and ground state.", "A real form can lie above another if it is made at high pressure or temperature. DFT can also misrank two forms, as r²SCAN puts rutile above anatase, and hcp Co above bcc.", "The gap in r²SCAN is typically 20 to 30% too narrow, by our tests."], "caution": "Some of these results are doubtful; see the notes after them.", "values": {"host_band_gap_eV": 6.07, "stable_charges": [0, -1, -2], "further_charges_may_be_stable": true, "transition_levels": [{"charges": "0/-1", "above_valence_band_eV": 2.39, "below_conduction_band_eV": 3.68}, {"charges": "-1/-2", "above_valence_band_eV": 3.51, "below_conduction_band_eV": 2.56}], "formation_energy_with_fermi_level_at_valence_band_top_eV": {"+3": 1.95, "+1": 1.49, "0": 1.41, "-1": 3.8, "-2": 7.31}, "formation_energy_with_fermi_level_in_mid_gap_eV": 0.76, "growth_for_these_energies": {"favours_the_defect": "most", "chemical_potentials_from_elements_at_0_K_eV": {"Mn": -4.26, "Zr": -10.48}, "in_equilibrium_with": ["O₂ gas at 1000 K and 1 bar", "solid MnPO₄ (structure by analogy)", "solid MnP₃O₉ from the Materials Project"]}, "unpaired_electrons": {"0": 3, "-1": 4, "-2": 5}, "capture_of_a_carrier": {"charge_before": -2, "captures": "hole", "zero_phonon_line_eV": 3.51, "relaxation_energy_eV": null, "mean_phonon_energy_meV": null, "huang_rhys_factor": null, "classical_barrier_to_nonradiative_capture_eV": null, "emission_peak_if_radiative_eV": null, "emission_width_at_300_K_eV": null}}, "structure": {"cell": {"a": 6.797, "b": 8.482, "c": 5.442}, "sites": [["Zr", "2a", 0, 0, 0], ["P", "4g", 0.1889, 0.3932, 0], ["O", "2c", 0, 0.5, 0], ["O", "4g", 0.1189, 0.2242, 0], ["O", "8h", 0.198, 0.933, 0.2691]], "relaxed_in": "r²SCAN", "starting_structure": "a measured one from the Crystallography Open Database"}, "ground_state": {"method": "r²SCAN", "program": "our DFT code", "energy_above_hull_meV_per_atom": 19, "magnetic_order": "none"}, "notes_on_the_results": {"notes": ["The perfect crystal gains by a distortion that a defect or a carrier set off in another calculation, so it is probably unstable at 0 K, and these numbers are for the undistorted form.", "Aligned by the mean electrostatic potential, HSE06's valence-band top lies 0.82 eV below r²SCAN's, and its conduction-band bottom 0.35 eV above r²SCAN's, whose gap is 4.90 eV with the supercell's settings. Unless it is said below, a deep level stays put while those edges move, so its depth changes by that edge's shift.", "The formation energies and levels are from single points in our DFT code with r²SCAN, at the same k-point, on the structures that VASP relaxed: the perfect cell's and the defect's at charges of +3, +1, 0, −1 and −2. The elements' energies are our DFT code's too, as the chemical potentials are. The structures, the spins, the orbitals that decide which states count and the relaxation that follows a capture are VASP's. So are r²SCAN's own gap and band edges above, and the energy by which the perfect crystal traps a carrier, which therefore compares only roughly with the energies here. Any other structure's energy is VASP's, plus the two codes' difference at the nearest of those charges.", "No positive state was found to be stable in the gap (though the crossing (+1/0) lies only 0.08 eV inside the valence band).", "At a charge of 0, with three unpaired electrons and 93% of the atoms' spin on one Mn, it has 6 O at 1.91 Å, where Zr had 6 O at 2.07 Å. At a charge of −1, with four unpaired electrons and 96% of the atoms' spin on one Mn, it has 6 O at 1.94 to 2.13 Å, where Zr had 6 O at 2.07 Å. At a charge of −2, with five unpaired electrons and 97% of the atoms' spin on one Mn, it has 6 O at 2.17 to 2.25 Å, where Zr had 6 O at 2.07 Å.", "At a charge of −2 the defect can capture a hole from the valence-band top, which frees 3.51 eV. The energy that the atoms then give to phonons is uncertain, since before they move the captured carrier may lie partly in a band, so it isn't given, and nor is what follows from it. Any error in HSE06's gap passes into these energies. Transitions within Mn's own d or f shells weren't calculated. The hole is taken from its band's edge, though by this method it first traps itself in this crystal, by 0.89 eV, which would lower the zero-phonon line by as much.", "At a charge of +3 and −3 at least one starting structure didn't settle, or rearranged the whole cell, and is left out. Where Mn has a partly filled d or f shell, its levels are less sure, since r²SCAN misplaces such a shell. At a charge of +3 a state with four unpaired electrons lay lowest in PBEsol, but had some of its charge in a band. So the one that was kept, with no unpaired electrons, may be an excited state, and that charge more stable than it seems. At a charge of +1 the defect misses being stable only because an empty level with a wide orbital is taken to move with the valence-band top. If that level is really the defect's own, the defect may turn positive in the gap after all.", "O₂ is taken as no richer than at 1000 K and 1 bar, and all else is at 0 K. With the Fermi level less than 2.42 eV below the conduction-band bottom its energy is below zero, so it would form until it had pushed the Fermi level back.", "At a charge of +1, where it isn't stable, the last carriers may be the band's own, which only so small a cell holds near the defect. Only the nearest neighbours are listed, so longer bonds may be left out. HSE06 often makes so wide a gap too narrow, by a few tenths of an eV or, in the widest, by over 2 eV, so levels may lie further from one edge or both than is given, and one just inside the true gap may be missed. The edges' error also passes into the formation energies of charged states, and of those with a shallow or localised carrier.", "The remaining notes are on the crystal's structure and ground state.", "Its volume ends 6% larger than in the measured structure from which it began, which is beyond the usual error.", "The crystal lies 19 meV per atom above another structure of this formula, one built by analogy with a form of HfP₂O₇, in space group P2_1/c."]}, "run_times": {"this_property": ["Our DFT code, r²SCAN single point (20 atoms, 36 k-points): 9 s on 4 vCPUs (Intel Xeon).", "Our DFT code, HSE06 single point with band energies (20 atoms, 24 k-points, bands at 3 k-points): 65 s on 16 vCPUs (Intel Xeon).", "Our DFT code, r²SCAN single point with band energies (20 atoms, 90 k-points, bands at 4 k-points): 20 s on 4 vCPUs (Intel Xeon).", "Our DFT code, r²SCAN DFPT Γ-point phonons, permittivity and Born charges with their ground state (20 atoms, 36 k-points, further k-points of its own for the field's response): 35 s on 16 vCPUs (AMD EPYC).", "pydefect, finite-size charge corrections, 44 runs: 2 to 4 s each on 4 vCPUs, summing to 1.8 min.", "Our DFT code, r²SCAN single point, 6 runs (80 atoms, 1 k-point): from 63 s to 2.0 min (spin-polarised) on 4 vCPUs (Intel Xeon), summing to 9.7 min.", "Its runs, timed or not, include those on the perfect crystal, and any on an element, but not those behind its hull of competing phases."]}}